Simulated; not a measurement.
{"series": "A molecule breaks one of a surface atom's bonds (the etchant: HF; the surface: Si₀.₅Ge₀.₅(100)-(2×1), with one H on each dimer atom; the site: 3; the bond: to *Si (a back bond); the atom's end groups: F; the atom's bonds to the solid: 3)", "what_changes": "the proton's relay", "about": "These values are gathered from the members' own records, and the series may have further members that aren't given here. A pair of members is compared in the methods that have both. The methods disagree on it if two put it in opposite orders, each by more than any stated margin, and it's otherwise too close to tell if one is within that margin. Signs are counted likewise. A percentage is null where the mean size is within the margin. Agreement between methods doesn't show that they're right.", "quantities": [{"quantity": "the barrier from the lowest earlier minimum on the surface to the saddle, in eV", "methods_and_checks": ["Plane-wave PAW DFT on slabs in the DFT code, with no zero-point terms. A learned potential proposed the structures, r²SCAN+rVV10 converged them, and any other method is a single point on those. Where 17 saddles from the same search were set against experiments, mostly for small molecules on silicon and metals, r²SCAN+rVV10's energy from the gas was off by 0.38 eV on average (70% of their mean size), and too low in 16. Against seven measured activation energies of eliminations from silanes, halodisilanes and germanes in the gas, r²SCAN+rVV10 with zero-point terms was off by 0.18 eV on average (8%), and missed our mark on the changes between like reactions (0.28 eV off, or about 100% of their mean size). On those molecules ωB97M-V (7%) and CCSD(T) (5%) met our marks. The highest step of one atom's removal didn't predict the measured activation energies of eight whole etches of Si and SiO₂, and missed our mark. Three of those, all by halogens or their atoms, had a stage for which no path to a stable product was found, and the other five were off by 0.8 eV on average (about 80%). RPBE has no dispersion term, so can put a state that dispersion binds, as it does a large adsorbed molecule, far too high. The methods' agreement is therefore also counted without it."], "members": [{"member": "H₂O", "note": "Its own record lists a doubt.", "r²SCAN+rVV10": 1.73, "HSE06-D3(BJ)": 1.97, "rev-vdW-DF2": 1.63, "RPBE": 1.95, "ωB97M-V": 2.09}, {"member": "none", "note": "Its own record lists a doubt.", "r²SCAN+rVV10": 1.82, "HSE06-D3(BJ)": 1.98, "rev-vdW-DF2": 1.75, "RPBE": 1.78, "ωB97M-V": 2.07}], "agreement": {"margin": 0.03, "all methods but RPBE": {"on_each_member's_sign": {"agree": 2, "disagree": 0}, "on_each_pair's_order": {"agree": 0, "disagree": 0, "too_close_to_tell": 1}}, "all methods": {"on_each_member's_sign": {"agree": 2, "disagree": 0}, "on_each_pair's_order": {"agree": 0, "disagree": 1}}, "HSE06-D3(BJ) against r²SCAN+rVV10": {"on_each_member's_sign": {"agree": 2, "disagree": 0}, "on_each_pair's_order": {"agree": 0, "disagree": 0, "too_close_to_tell": 1}, "mean_difference": 0.2, "mean_absolute_difference_as_percent_of_the_mean_size": 11.3, "mean_absolute_difference_in_changes_between_members_as_percent_of_their_mean_size": 88.9}, "rev-vdW-DF2 against r²SCAN+rVV10": {"on_each_member's_sign": {"agree": 2, "disagree": 0}, "on_each_pair's_order": {"agree": 1, "disagree": 0}, "mean_difference": -0.085, "mean_absolute_difference_as_percent_of_the_mean_size": 4.8, "mean_absolute_difference_in_changes_between_members_as_percent_of_their_mean_size": 33.3}, "ωB97M-V against r²SCAN+rVV10": {"on_each_member's_sign": {"agree": 2, "disagree": 0}, "on_each_pair's_order": {"agree": 0, "disagree": 0, "too_close_to_tell": 1}, "mean_difference": 0.305, "mean_absolute_difference_as_percent_of_the_mean_size": 17.2, "mean_absolute_difference_in_changes_between_members_as_percent_of_their_mean_size": 122.2}, "RPBE against r²SCAN+rVV10": {"on_each_member's_sign": {"agree": 2, "disagree": 0}, "on_each_pair's_order": {"agree": 0, "disagree": 1}, "mean_difference": 0.09, "mean_absolute_difference_as_percent_of_the_mean_size": 7.3, "mean_absolute_difference_in_changes_between_members_as_percent_of_their_mean_size": 288.9}}}, {"quantity": "the largest rise on the whole way from the reactants to the products, any desorption included, in eV", "methods_and_checks": ["Plane-wave PAW DFT on slabs in the DFT code, with no zero-point terms. A learned potential proposed the structures, r²SCAN+rVV10 converged them, and any other method is a single point on those. Where 17 saddles from the same search were set against experiments, mostly for small molecules on silicon and metals, r²SCAN+rVV10's energy from the gas was off by 0.38 eV on average (70% of their mean size), and too low in 16. Against seven measured activation energies of eliminations from silanes, halodisilanes and germanes in the gas, r²SCAN+rVV10 with zero-point terms was off by 0.18 eV on average (8%), and missed our mark on the changes between like reactions (0.28 eV off, or about 100% of their mean size). On those molecules ωB97M-V (7%) and CCSD(T) (5%) met our marks. The highest step of one atom's removal didn't predict the measured activation energies of eight whole etches of Si and SiO₂, and missed our mark. Three of those, all by halogens or their atoms, had a stage for which no path to a stable product was found, and the other five were off by 0.8 eV on average (about 80%). RPBE has no dispersion term, so can put a state that dispersion binds, as it does a large adsorbed molecule, far too high. The methods' agreement is therefore also counted without it."], "members": [{"member": "H₂O", "note": "Its own record lists a doubt.", "r²SCAN+rVV10": 1.73, "HSE06-D3(BJ)": 1.97, "rev-vdW-DF2": 1.63, "RPBE": 1.95, "ωB97M-V": 2.09}, {"member": "none", "note": "Its own record lists a doubt.", "r²SCAN+rVV10": 1.82, "HSE06-D3(BJ)": 1.98, "rev-vdW-DF2": 1.75, "RPBE": 1.78, "ωB97M-V": 2.07}], "agreement": {"margin": 0.03, "all methods but RPBE": {"on_each_member's_sign": {"agree": 2, "disagree": 0}, "on_each_pair's_order": {"agree": 0, "disagree": 0, "too_close_to_tell": 1}}, "all methods": {"on_each_member's_sign": {"agree": 2, "disagree": 0}, "on_each_pair's_order": {"agree": 0, "disagree": 1}}, "HSE06-D3(BJ) against r²SCAN+rVV10": {"on_each_member's_sign": {"agree": 2, "disagree": 0}, "on_each_pair's_order": {"agree": 0, "disagree": 0, "too_close_to_tell": 1}, "mean_difference": 0.2, "mean_absolute_difference_as_percent_of_the_mean_size": 11.3, "mean_absolute_difference_in_changes_between_members_as_percent_of_their_mean_size": 88.9}, "rev-vdW-DF2 against r²SCAN+rVV10": {"on_each_member's_sign": {"agree": 2, "disagree": 0}, "on_each_pair's_order": {"agree": 1, "disagree": 0}, "mean_difference": -0.085, "mean_absolute_difference_as_percent_of_the_mean_size": 4.8, "mean_absolute_difference_in_changes_between_members_as_percent_of_their_mean_size": 33.3}, "ωB97M-V against r²SCAN+rVV10": {"on_each_member's_sign": {"agree": 2, "disagree": 0}, "on_each_pair's_order": {"agree": 0, "disagree": 0, "too_close_to_tell": 1}, "mean_difference": 0.305, "mean_absolute_difference_as_percent_of_the_mean_size": 17.2, "mean_absolute_difference_in_changes_between_members_as_percent_of_their_mean_size": 122.2}, "RPBE against r²SCAN+rVV10": {"on_each_member's_sign": {"agree": 2, "disagree": 0}, "on_each_pair's_order": {"agree": 0, "disagree": 1}, "mean_difference": 0.09, "mean_absolute_difference_as_percent_of_the_mean_size": 7.3, "mean_absolute_difference_in_changes_between_members_as_percent_of_their_mean_size": 288.9}}}, {"quantity": "the saddle's energy from the gas, in eV", "methods_and_checks": ["Plane-wave PAW DFT on slabs in the DFT code, with no zero-point terms. A learned potential proposed the structures, r²SCAN+rVV10 converged them, and any other method is a single point on those. Where 17 saddles from the same search were set against experiments, mostly for small molecules on silicon and metals, r²SCAN+rVV10's energy from the gas was off by 0.38 eV on average (70% of their mean size), and too low in 16. Against seven measured activation energies of eliminations from silanes, halodisilanes and germanes in the gas, r²SCAN+rVV10 with zero-point terms was off by 0.18 eV on average (8%), and missed our mark on the changes between like reactions (0.28 eV off, or about 100% of their mean size). On those molecules ωB97M-V (7%) and CCSD(T) (5%) met our marks. The highest step of one atom's removal didn't predict the measured activation energies of eight whole etches of Si and SiO₂, and missed our mark. Three of those, all by halogens or their atoms, had a stage for which no path to a stable product was found, and the other five were off by 0.8 eV on average (about 80%). RPBE has no dispersion term, so can put a state that dispersion binds, as it does a large adsorbed molecule, far too high. The methods' agreement is therefore also counted without it."], "members": [{"member": "H₂O", "note": "Its own record lists a doubt.", "r²SCAN+rVV10": 0.68, "HSE06-D3(BJ)": 1.03, "rev-vdW-DF2": 0.67, "RPBE": 1.57, "ωB97M-V": 1.09}, {"member": "none", "note": "Its own record lists a doubt.", "r²SCAN+rVV10": 1.26, "HSE06-D3(BJ)": 1.49, "rev-vdW-DF2": 1.24, "RPBE": 1.59, "ωB97M-V": 1.52}], "agreement": {"margin": 0.03, "all methods but RPBE": {"on_each_member's_sign": {"agree": 2, "disagree": 0}, "on_each_pair's_order": {"agree": 1, "disagree": 0}}, "all methods": {"on_each_member's_sign": {"agree": 2, "disagree": 0}, "on_each_pair's_order": {"agree": 0, "disagree": 0, "too_close_to_tell": 1}}, "HSE06-D3(BJ) against r²SCAN+rVV10": {"on_each_member's_sign": {"agree": 2, "disagree": 0}, "on_each_pair's_order": {"agree": 1, "disagree": 0}, "mean_difference": 0.29, "mean_absolute_difference_as_percent_of_the_mean_size": 29.9, "mean_absolute_difference_in_changes_between_members_as_percent_of_their_mean_size": 20.7}, "rev-vdW-DF2 against r²SCAN+rVV10": {"on_each_member's_sign": {"agree": 2, "disagree": 0}, "on_each_pair's_order": {"agree": 1, "disagree": 0}, "mean_difference": -0.015, "mean_absolute_difference_as_percent_of_the_mean_size": 1.5, "mean_absolute_difference_in_changes_between_members_as_percent_of_their_mean_size": 1.7}, "ωB97M-V against r²SCAN+rVV10": {"on_each_member's_sign": {"agree": 2, "disagree": 0}, "on_each_pair's_order": {"agree": 1, "disagree": 0}, "mean_difference": 0.335, "mean_absolute_difference_as_percent_of_the_mean_size": 34.5, "mean_absolute_difference_in_changes_between_members_as_percent_of_their_mean_size": 25.9}, "RPBE against r²SCAN+rVV10": {"on_each_member's_sign": {"agree": 2, "disagree": 0}, "on_each_pair's_order": {"agree": 0, "disagree": 0, "too_close_to_tell": 1}, "mean_difference": 0.61, "mean_absolute_difference_as_percent_of_the_mean_size": 62.9, "mean_absolute_difference_in_changes_between_members_as_percent_of_their_mean_size": 96.6}}}, {"quantity": "the adsorption energy, in eV", "methods_and_checks": ["Plane-wave PAW DFT on slabs in the DFT code, with no zero-point terms. A learned potential proposed the structures, r²SCAN+rVV10 converged them, and any other method is a single point on those. Where 17 saddles from the same search were set against experiments, mostly for small molecules on silicon and metals, r²SCAN+rVV10's energy from the gas was off by 0.38 eV on average (70% of their mean size), and too low in 16. Against seven measured activation energies of eliminations from silanes, halodisilanes and germanes in the gas, r²SCAN+rVV10 with zero-point terms was off by 0.18 eV on average (8%), and missed our mark on the changes between like reactions (0.28 eV off, or about 100% of their mean size). On those molecules ωB97M-V (7%) and CCSD(T) (5%) met our marks. The highest step of one atom's removal didn't predict the measured activation energies of eight whole etches of Si and SiO₂, and missed our mark. Three of those, all by halogens or their atoms, had a stage for which no path to a stable product was found, and the other five were off by 0.8 eV on average (about 80%). RPBE has no dispersion term, so can put a state that dispersion binds, as it does a large adsorbed molecule, far too high. The methods' agreement is therefore also counted without it."], "members": [{"member": "H₂O", "note": "Its own record lists a doubt.", "r²SCAN+rVV10": -1.06, "HSE06-D3(BJ)": -0.94, "rev-vdW-DF2": -0.96, "RPBE": -0.38, "ωB97M-V": -1.0}, {"member": "none", "note": "Its own record lists a doubt.", "r²SCAN+rVV10": -0.56, "HSE06-D3(BJ)": -0.49, "rev-vdW-DF2": -0.51, "RPBE": -0.19, "ωB97M-V": -0.55}], "agreement": {"margin": 0.03, "all methods but RPBE": {"on_each_member's_sign": {"agree": 2, "disagree": 0}, "on_each_pair's_order": {"agree": 1, "disagree": 0}}, "all methods": {"on_each_member's_sign": {"agree": 2, "disagree": 0}, "on_each_pair's_order": {"agree": 1, "disagree": 0}}, "HSE06-D3(BJ) against r²SCAN+rVV10": {"on_each_member's_sign": {"agree": 2, "disagree": 0}, "on_each_pair's_order": {"agree": 1, "disagree": 0}, "mean_difference": 0.095, "mean_absolute_difference_as_percent_of_the_mean_size": 11.7, "mean_absolute_difference_in_changes_between_members_as_percent_of_their_mean_size": 10.0}, "rev-vdW-DF2 against r²SCAN+rVV10": {"on_each_member's_sign": {"agree": 2, "disagree": 0}, "on_each_pair's_order": {"agree": 1, "disagree": 0}, "mean_difference": 0.075, "mean_absolute_difference_as_percent_of_the_mean_size": 9.3, "mean_absolute_difference_in_changes_between_members_as_percent_of_their_mean_size": 10.0}, "ωB97M-V against r²SCAN+rVV10": {"on_each_member's_sign": {"agree": 2, "disagree": 0}, "on_each_pair's_order": {"agree": 1, "disagree": 0}, "mean_difference": 0.035, "mean_absolute_difference_as_percent_of_the_mean_size": 4.3, "mean_absolute_difference_in_changes_between_members_as_percent_of_their_mean_size": 10.0}, "RPBE against r²SCAN+rVV10": {"on_each_member's_sign": {"agree": 2, "disagree": 0}, "on_each_pair's_order": {"agree": 1, "disagree": 0}, "mean_difference": 0.525, "mean_absolute_difference_as_percent_of_the_mean_size": 64.8, "mean_absolute_difference_in_changes_between_members_as_percent_of_their_mean_size": 62.0}}}, {"quantity": "the reaction energy, in eV", "methods_and_checks": ["Plane-wave PAW DFT on slabs in the DFT code, with no zero-point terms. A learned potential proposed the structures, r²SCAN+rVV10 converged them, and any other method is a single point on those. Where 17 saddles from the same search were set against experiments, mostly for small molecules on silicon and metals, r²SCAN+rVV10's energy from the gas was off by 0.38 eV on average (70% of their mean size), and too low in 16. Against seven measured activation energies of eliminations from silanes, halodisilanes and germanes in the gas, r²SCAN+rVV10 with zero-point terms was off by 0.18 eV on average (8%), and missed our mark on the changes between like reactions (0.28 eV off, or about 100% of their mean size). On those molecules ωB97M-V (7%) and CCSD(T) (5%) met our marks. The highest step of one atom's removal didn't predict the measured activation energies of eight whole etches of Si and SiO₂, and missed our mark. Three of those, all by halogens or their atoms, had a stage for which no path to a stable product was found, and the other five were off by 0.8 eV on average (about 80%). RPBE has no dispersion term, so can put a state that dispersion binds, as it does a large adsorbed molecule, far too high. The methods' agreement is therefore also counted without it. A relay comes back unchanged, so it can't change this energy. Any differences here only show which forms of the surface and the product each case's search found."], "members": [{"member": "H₂O", "note": "Its own record lists a doubt.", "r²SCAN+rVV10": -0.15, "HSE06-D3(BJ)": 0.09, "rev-vdW-DF2": -0.06, "RPBE": 0.29, "ωB97M-V": -0.12}, {"member": "none", "note": "Its own record lists a doubt.", "r²SCAN+rVV10": -0.15, "HSE06-D3(BJ)": 0.08, "rev-vdW-DF2": -0.06, "RPBE": 0.29, "ωB97M-V": -0.12}], "agreement": {"margin": 0.03, "all methods but RPBE": {"on_each_member's_sign": {"agree": 0, "disagree": 2}, "on_each_pair's_order": {"agree": 0, "disagree": 0, "too_close_to_tell": 1}}, "all methods": {"on_each_member's_sign": {"agree": 0, "disagree": 2}, "on_each_pair's_order": {"agree": 0, "disagree": 0, "too_close_to_tell": 1}}, "HSE06-D3(BJ) against r²SCAN+rVV10": {"on_each_member's_sign": {"agree": 0, "disagree": 2}, "on_each_pair's_order": {"agree": 0, "disagree": 0, "too_close_to_tell": 1}, "mean_difference": 0.235, "mean_absolute_difference_as_percent_of_the_mean_size": 156.7, "mean_absolute_difference_in_changes_between_members_as_percent_of_their_mean_size": null}, "rev-vdW-DF2 against r²SCAN+rVV10": {"on_each_member's_sign": {"agree": 2, "disagree": 0}, "on_each_pair's_order": {"agree": 0, "disagree": 0, "too_close_to_tell": 1}, "mean_difference": 0.09, "mean_absolute_difference_as_percent_of_the_mean_size": 60.0, "mean_absolute_difference_in_changes_between_members_as_percent_of_their_mean_size": null}, "ωB97M-V against r²SCAN+rVV10": {"on_each_member's_sign": {"agree": 2, "disagree": 0}, "on_each_pair's_order": {"agree": 0, "disagree": 0, "too_close_to_tell": 1}, "mean_difference": 0.03, "mean_absolute_difference_as_percent_of_the_mean_size": 20.0, "mean_absolute_difference_in_changes_between_members_as_percent_of_their_mean_size": null}, "RPBE against r²SCAN+rVV10": {"on_each_member's_sign": {"agree": 0, "disagree": 2}, "on_each_pair's_order": {"agree": 0, "disagree": 0, "too_close_to_tell": 1}, "mean_difference": 0.44, "mean_absolute_difference_as_percent_of_the_mean_size": 293.3, "mean_absolute_difference_in_changes_between_members_as_percent_of_their_mean_size": null}}}]}